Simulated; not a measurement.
{"formula": "La2YMg6", "space_group": "P6/mmm", "property": "relaxed structure and formation energy", "method": {"name": "r²SCAN", "program": "dft", "known_error": "On alloys and other crystals with few anions or none in our tests, it missed measured formation enthalpies by 0.05 eV per atom and volumes by 1.5% on average. Its competing phases and elements may have used any of our builds. Put on one zero, their energies agreed within 0.13 meV per atom in nine of ten, but about one magnetic run in fifty ended in another state."}, "notes": ["A learned potential took the relaxation's first steps, and DFT finished it. No distortion of lower symmetry was looked for, except any that an order of spins or orbitals brings, so the crystal may be unstable against one.", "The hull is built from a list of measured and predicted phases of these elements, in the same method. Most of those were relaxed by a learned potential and then loosely by DFT, which in a few left the potential's cell as it was.", "In our tests the cohesive energies of 22 transition metals missed by 0.4 eV per atom on average, and a compound carries its elements' errors in proportion.", "The states at the Fermi level are averaged over about 0.1 eV.", "The formation energy is relative to double hcp La, hcp Y (ferromagnetic in r²SCAN, unlike the real metal; the moments lower that metal by about 40 meV per Y atom) and hcp Mg.", "Our list of phases has no other structure of this formula, so none was compared."], "values": {"formation_energy_eV_per_atom": -0.101, "energy_above_hull_meV_per_atom": 41, "cohesive_energy_eV_per_atom": 2.57, "band_gap_eV": 0.0, "states_at_fermi_level_per_eV_per_atom": 0.79, "unenhanced_sommerfeld_coefficient_mJ_per_K2_per_mol_of_atoms": 1.87, "density_g_per_cm3": 3.41, "volume_Å3_per_atom": 27.76, "magnetic_order": "none", "dimensions_of_bonding": 3, "is_polar": false, "nearest_neighbours_Å": {"Mg–Mg": 3.03, "La–La": 3.37, "Y–Y": 3.37}, "neighbours": {"La": "2 La at 3.37 Å and 12 Mg at 3.54 Å", "Y": "2 Y at 3.37 Å and 12 Mg at 3.47 Å", "Mg": "5 Mg (2 at 3.03, 1 at 3.19 and 2 at 3.37 Å), 2 Y at 3.47 Å and 4 La at 3.54 Å"}, "lowest_mixture_of_other_formulas": [{"formula": "LaMg3", "space_group": "Fm-3m", "share_of_atoms": 0.444, "formation_energy_eV_per_atom": -0.152, "structure_is_from": "the Materials Project"}, {"formula": "LaMg2", "space_group": "Fd-3m", "share_of_atoms": 0.333, "formation_energy_eV_per_atom": -0.15, "structure_is_from": "the Materials Project"}, {"formula": "YMg", "space_group": "Pm-3m", "share_of_atoms": 0.222, "formation_energy_eV_per_atom": -0.112, "structure_is_from": "the Materials Project"}], "energy_above_that_mixture_meV_per_atom": 41}, "structure": {"cell": {"a": 9.245, "c": 3.375}, "sites": [["La", "2c", "1/3", "2/3", 0], ["Y", "1a", 0, 0, 0], ["Mg", "6k", 0.3276, 0, 0.5]], "relaxed_in": "r²SCAN", "before_relaxation": {"source": "a calculated one from the Alexandria database", "space_group": "P6/mmm", "cell": {"a": 9.224, "c": 3.39}, "sites": [["La", "2c", "1/3", "2/3", 0], ["Y", "1a", 0, 0, 0], ["Mg", "6k", 0.3279, 0, 0.5]]}}, "notes_on_the_results": {"notes": ["No lower state came from starting with parallel spins. The first, coarse run had moments, which died in the relaxation."]}, "run_times": {"relaxation_and_ground_state": ["The learned potential PET-MAD, first guess at the structure, which DFT may not use (9 atoms): 15 s on 4 vCPUs (AMD EPYC).", "r²SCAN single point, 5 runs (9 atoms): from 9 s (176 k-points, light settings) to 21 s (63 k-points, spin-polarised) on 4 vCPUs (AMD EPYC), summing to 76 s.", "r²SCAN relaxation, 2 runs (9 atoms, 176 k-points, spin-polarised, 5 steps): 12 to 13 s each on 16 vCPUs (AMD EPYC).", "r²SCAN single point with band energies (9 atoms, 300 k-points, bands at 104 k-points): 10 s on 16 vCPUs (AMD EPYC).", "Together these used 15 vCPU-minutes."]}}